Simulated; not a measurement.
{"material": "amorphous SiO₂/largely crystalline HfO₂ with an oxide layer of 50% Ce and 50% Sn", "family": "dipole layers between amorphous silica and largely crystalline hafnia", "design": {"dopant": "Sn", "codopant": "Ce", "share": 50}, "added_cations_1e14_per_cm2": {"Ce": 3.63, "Sn": 3.63}, "method": "Learned potentials made this structure. NEP89 quenched the two films, and PET-MAD relaxed them, and then, with every mass set to 25 u, melted the middle of the stack at 5000 K, held it at 3200 K for 4.5 ps, cooled it to 1400 K in 9 ps and then to 100 K, and relaxed it. r²SCAN at 500 eV (PAW, Γ point, dipole correction) then relaxed it for up to 12 steps, towards 0.12 eV/Å. Atoms tagged 0 stayed where the potentials put them, and those tagged 2 moved as one body. The undoped stacks' and crystalline oxides' values were calculated beforehand in the DFT code, with the same PAW files. A threshold shift is the vacuum step of a blank, which is the same stack with a layer of HfO₂, less this stack's.", "check_against_measurements": "This method missed its check: for six elements, differences between mean shifts were 0.32 V off, where 0.25 was allowed and predicting no change gives 0.44. That supports a large change's direction, and not its size. The other quantities are unchecked. No measured shift was compared for Ce. No measured shift was compared for Sn.", "limits": "There is no silicon channel, gate metal or fixed charge, and the layer was put at the interface by hand. The potentials have no explicit long-range electrostatics. PET-MAD's energies favour large dipoles more than r²SCAN's do, so it probably exaggerates differences between layers. The slab's free faces can set its gap. The melt's height is fixed by an assumed volume for each oxide, which the added thickness mostly repeats.", "note": "This is one small glass. Its step scatters from glass to glass by 0.6 to 1.2 V, depending on the layer, so only the mean of many is a prediction. A state's shares are as the DFT code divides it among the atoms, and another division would give other shares.", "zero_of_the_shifts": "The blank only adds HfO₂ to HfO₂, which should shift nothing, yet its vacuum step lies 0.26 ± 0.05 V from that of the stack with no layer, for an unknown cause. So the zero of these shifts is unsure by about that much, and those from the blank were mostly more negative than the measured ones.", "threshold_shift_of_all_cells_V": {"mean": -0.331, "standard_error": 0.055, "cells": 119, "mean_from_the_stack_with_no_layer": -0.073}, "r2SCAN": {"vacuum_step_hafnia_less_silica_eV": -1.159, "slab_gap_eV": 1.612, "highest_filled_state_shares": {"O": 0.95, "Si": 0.0, "Hf": 0.04, "Sn": 0.0, "Ce": 0.0}, "lowest_empty_state_shares": {"O": 0.03, "Si": 0.0, "Hf": 0.0, "Sn": 0.0, "Ce": 0.96}, "threshold_shift_V": -0.07, "largest_force_left_eV_per_angstrom": 0.404, "dopants": {"Ce": {"effective_coordination_number": 5.43, "oxygen_bond_angstrom": 2.236, "share_of_its_oxygens_on_Si": 0.15, "share_of_its_oxygens_on_Hf": 0.75}, "Sn": {"effective_coordination_number": 4.61, "oxygen_bond_angstrom": 1.997, "share_of_its_oxygens_on_Si": 0.32, "share_of_its_oxygens_on_Hf": 0.58}}, "Si_O_Si_bridges": 44, "oxygens_on_one_Si": 8, "O_O_bonds": 0}, "structure_from_the_learned_potentials": {"cell_angstrom": [10.5, 10.5, 30.0], "elements": "O Si O O Si Si O O O O O Si O Si O Si O O Si O O O O Si Si O Si O Si O Si O O O Si Si O O Si O O O Si O Si O Si Si Si O O O Si Si O O O Si O O O O O O O Si O O O O O O O O O Hf Hf O O O O O O O O Hf O O O O O O O Hf O O O O O O Hf Hf O O O O Hf O Hf Hf O O O Hf Hf O O O O Hf O O O Hf O Hf O O O Hf Hf Hf O Hf O Hf O Hf Hf Hf Hf O O Hf O Sn Ce O O Sn O Sn O O O Ce Sn O Ce O O O O Ce O O O O", "tags": "100000110010011000101101101111001010101110010001001100001110001000001010212211122222122112221212211112211111122111121221112122222222221111221111111111111111111111111111", "positions_angstrom": [[8.582, 9.334, 9.901], [5.124, 1.172, 6.488], [5.323, 3.706, 8.826], [8.865, 1.651, 6.191], [7.66, 2.62, 6.71], [10.136, 1.412, 7.161], [8.365, 0.19, 12.145], [4.01, 0.376, 10.526], [8.237, 4.099, 6.458], [4.528, 6.225, 8.832], [9.555, 1.661, 10.42], [8.641, 9.618, 8.318], [7.549, 8.554, 5.466], [1.068, 9.868, 12.22], [0.418, 0.859, 12.514], [0.167, 6.698, 8.852], [8.772, 8.165, 7.616], [3.753, 8.69, 9.293], [2.949, 10.032, 9.699], [9.89, 0.076, 8.04], [9.687, 4.243, 10.286], [5.325, 0.514, 12.835], [0.75, 8.021, 8.056], [8.77, 9.257, 11.502], [9.465, 1.356, 11.993], [2.434, 0.303, 8.352], [6.724, 7.084, 11.449], [7.635, 8.28, 12.117], [2.571, 3.514, 11.293], [3.311, 4.484, 10.244], [5.025, 7.752, 8.877], [9.002, 6.321, 5.648], [6.017, 1.902, 10.602], [10.246, 2.674, 8.19], [8.557, 3.208, 14.191], [6.013, 2.256, 9.023], [10.242, 8.903, 12.066], [3.163, 4.462, 7.429], [10.391, 2.883, 9.79], [1.927, 4.34, 12.539], [5.881, 6.645, 12.775], [3.552, 1.296, 6.108], [1.809, 5.321, 7.127], [8.086, 5.13, 16.814], [9.44, 5.14, 6.676], [1.423, 5.681, 8.68], [2.34, 0.419, 6.742], [9.237, 5.617, 10.978], [8.935, 7.883, 6.008], [7.305, 10.165, 7.594], [2.109, 9.545, 13.387], [8.485, 2.099, 15.361], [4.047, 4.688, 8.821], [1.264, 8.144, 6.507], [5.156, 1.198, 8.126], [0.493, 4.634, 6.406], [6.0, 7.797, 10.184], [4.784, 1.325, 11.554], [9.539, 5.663, 12.538], [9.471, 5.82, 8.154], [0.996, 1.225, 6.336], [10.416, 8.448, 5.603], [10.14, 6.847, 10.349], [2.024, 6.709, 6.26], [6.22, 2.295, 5.998], [6.49, 9.203, 6.545], [7.465, 2.416, 8.314], [5.609, 8.139, 7.401], [1.719, 9.763, 10.72], [2.268, 9.375, 6.22], [1.396, 2.802, 10.401], [5.518, 10.246, 5.811], [4.394, 4.998, 24.484], [8.013, 7.148, 14.892], [6.878, 10.247, 22.716], [8.353, 3.248, 24.103], [9.173, 7.014, 20.338], [5.426, 8.372, 20.935], [5.048, 6.722, 18.551], [1.628, 3.244, 22.717], [4.396, 8.496, 24.48], [6.875, 3.249, 22.72], [9.6, 3.256, 22.516], [4.396, 1.497, 24.48], [7.651, 5.903, 10.831], [5.763, 4.998, 23.01], [4.353, 10.25, 22.523], [6.051, 8.606, 16.738], [8.342, 9.0, 20.075], [1.628, 6.744, 22.719], [1.954, 1.492, 24.53], [9.648, 1.5, 24.469], [8.337, 5.121, 20.405], [0.514, 4.995, 23.002], [7.186, 4.044, 14.035], [7.208, 8.499, 24.531], [1.953, 4.992, 24.532], [0.299, 1.593, 20.968], [0.259, 8.502, 20.867], [5.503, 1.51, 20.894], [1.739, 1.485, 18.232], [0.518, 8.494, 23.0], [4.349, 6.75, 22.525], [10.453, 6.989, 18.808], [3.134, 1.17, 19.842], [0.08, 1.526, 16.899], [6.816, 1.566, 19.203], [8.079, 3.185, 18.761], [9.205, 0.146, 16.18], [0.518, 1.494, 22.999], [7.208, 1.497, 24.53], [2.532, 6.571, 18.942], [8.312, 1.405, 20.53], [9.794, 10.396, 20.45], [4.032, 3.09, 20.23], [1.954, 8.496, 24.531], [5.775, 10.246, 18.98], [6.877, 6.747, 22.721], [1.63, 10.245, 22.714], [1.47, 4.871, 19.138], [5.062, 6.015, 15.673], [5.536, 5.12, 20.75], [9.646, 5.0, 24.476], [9.412, 3.262, 20.456], [9.648, 8.496, 24.471], [8.354, 6.746, 24.104], [4.348, 3.253, 22.525], [9.601, 6.748, 22.515], [7.206, 4.997, 24.534], [3.099, 3.243, 24.109], [8.354, 10.246, 24.101], [5.765, 1.497, 23.009], [9.604, 10.248, 22.515], [3.1, 10.244, 24.107], [7.703, 10.144, 14.871], [4.414, 7.538, 16.756], [3.025, 8.687, 20.169], [4.104, 6.677, 20.373], [3.1, 6.744, 24.109], [5.766, 8.498, 23.008], [4.418, 10.126, 20.46], [8.942, 8.797, 17.14], [0.309, 4.938, 20.816], [1.488, 8.34, 18.943], [4.087, 8.879, 15.115], [2.209, 9.659, 15.425], [9.625, 6.885, 16.366], [3.031, 4.828, 20.598], [0.223, 3.086, 18.94], [7.266, 8.982, 18.299], [7.939, 0.481, 17.851], [0.596, 5.261, 13.614], [8.968, 2.67, 12.741], [0.448, 5.043, 17.237], [2.628, 0.666, 16.705], [6.736, 5.107, 18.801], [6.637, 5.837, 14.522], [7.726, 7.028, 18.79], [6.073, 9.409, 14.145], [9.873, 4.093, 14.705], [2.704, 3.321, 18.579], [0.694, 10.269, 18.911], [0.232, 9.598, 15.489], [9.558, 3.457, 17.017], [2.44, 8.371, 17.083], [0.786, 6.663, 14.896], [3.684, 2.498, 11.908], [5.486, 3.1, 18.829]]}, "structure_after_r2SCAN": {"cell_angstrom": [10.5, 10.5, 30.0], "elements": "O Si O O Si Si O O O O O Si O Si O Si O O Si O O O O Si Si O Si O Si O Si O O O Si Si O O Si O O O Si O Si O Si Si Si O O O Si Si O O O Si O O O O O O O Si O O O O O O O O O Hf Hf O O O O O O O O Hf O O O O O O O Hf O O O O O O Hf Hf O O O O Hf O Hf Hf O O O Hf Hf O O O O Hf O O O Hf O Hf O O O Hf Hf Hf O Hf O Hf O Hf Hf Hf Hf O O Hf O Sn Ce O O Sn O Sn O O O Ce Sn O Ce O O O O Ce O O O O", "tags": "100000110010011000101101101111001010101110010001001100001110001000001010212211122222122112221212211112211111122111121221112122222222221111221111111111111111111111111111", "positions_angstrom": [[8.638, 9.321, 9.887], [5.124, 1.172, 6.488], [5.323, 3.706, 8.826], [8.865, 1.651, 6.191], [7.66, 2.62, 6.71], [10.136, 1.412, 7.161], [8.284, 0.037, 12.143], [4.056, 0.341, 10.566], [8.237, 4.099, 6.458], [4.528, 6.225, 8.832], [9.427, 1.685, 10.459], [8.641, 9.618, 8.318], [7.549, 8.554, 5.466], [1.056, 9.994, 12.179], [0.274, 0.912, 12.519], [0.167, 6.698, 8.852], [8.772, 8.165, 7.616], [3.753, 8.69, 9.293], [2.975, 10.052, 9.701], [9.89, 0.076, 8.04], [9.74, 4.225, 10.276], [5.403, 0.647, 12.882], [0.75, 8.021, 8.056], [8.83, 9.155, 11.473], [9.276, 1.309, 12.018], [2.434, 0.303, 8.352], [6.746, 7.012, 11.309], [7.787, 8.062, 11.998], [2.544, 3.479, 11.248], [3.269, 4.454, 10.202], [5.025, 7.752, 8.877], [9.002, 6.321, 5.648], [6.023, 1.916, 10.599], [10.246, 2.674, 8.19], [8.526, 3.296, 14.221], [6.013, 2.256, 9.023], [10.312, 8.92, 12.071], [3.163, 4.462, 7.429], [10.365, 2.824, 9.804], [1.9, 4.368, 12.448], [5.9, 6.51, 12.587], [3.552, 1.296, 6.108], [1.809, 5.321, 7.127], [8.498, 5.664, 16.53], [9.44, 5.14, 6.676], [1.423, 5.681, 8.68], [2.34, 0.419, 6.742], [9.16, 5.587, 10.867], [8.935, 7.883, 6.008], [7.305, 10.165, 7.594], [2.185, 9.801, 13.293], [8.516, 2.427, 15.592], [4.047, 4.688, 8.821], [1.264, 8.144, 6.507], [5.156, 1.198, 8.126], [0.493, 4.634, 6.406], [6.035, 7.857, 10.132], [4.804, 1.347, 11.567], [9.338, 5.624, 12.457], [9.471, 5.82, 8.154], [0.996, 1.225, 6.336], [10.416, 8.448, 5.603], [10.124, 6.832, 10.348], [2.024, 6.709, 6.26], [6.22, 2.295, 5.998], [6.49, 9.203, 6.545], [7.465, 2.416, 8.314], [5.609, 8.139, 7.401], [1.693, 9.877, 10.681], [2.268, 9.375, 6.22], [1.373, 2.708, 10.398], [5.518, 10.246, 5.811], [4.639, 5.43, 24.196], [7.868, 7.677, 14.713], [7.123, 10.679, 22.428], [8.598, 3.679, 23.815], [9.481, 7.327, 20.116], [5.707, 8.809, 20.6], [5.365, 7.034, 18.365], [1.873, 3.676, 22.43], [4.641, 8.928, 24.193], [7.12, 3.68, 22.433], [9.846, 3.688, 22.228], [4.641, 1.929, 24.193], [7.597, 5.83, 10.574], [6.008, 5.43, 22.723], [4.599, 10.681, 22.236], [6.126, 8.987, 16.74], [8.548, 9.262, 20.034], [1.874, 7.176, 22.432], [2.199, 1.924, 24.243], [9.893, 1.931, 24.182], [8.56, 5.453, 20.183], [0.76, 5.426, 22.715], [7.252, 4.268, 14.161], [7.453, 8.93, 24.244], [2.198, 5.424, 24.245], [0.521, 1.959, 20.639], [0.519, 8.944, 20.563], [5.732, 1.95, 20.627], [2.02, 1.901, 17.985], [0.763, 8.925, 22.712], [4.595, 7.181, 22.237], [10.711, 7.382, 18.515], [3.389, 1.587, 19.581], [0.402, 1.955, 16.635], [7.13, 2.008, 19.064], [8.39, 3.558, 18.481], [9.472, 0.514, 16.25], [0.764, 1.925, 22.712], [7.454, 1.928, 24.243], [2.862, 7.019, 18.609], [8.487, 1.947, 20.502], [9.899, 10.845, 20.069], [4.299, 3.539, 19.968], [2.199, 8.927, 24.243], [6.084, 10.755, 18.72], [7.122, 7.179, 22.433], [1.876, 10.677, 22.426], [1.763, 5.321, 18.836], [5.216, 6.349, 15.582], [5.758, 5.479, 20.498], [9.892, 5.432, 24.189], [9.689, 3.681, 20.193], [9.894, 8.928, 24.184], [8.599, 7.177, 23.816], [4.594, 3.684, 22.238], [9.846, 7.18, 22.227], [7.452, 5.429, 24.246], [3.344, 3.675, 23.822], [8.6, 10.678, 23.813], [6.011, 1.928, 22.721], [9.849, 10.68, 22.227], [3.346, 10.675, 23.819], [7.923, 10.596, 14.986], [4.517, 7.833, 16.661], [3.298, 9.106, 19.904], [4.368, 7.087, 20.12], [3.345, 7.175, 23.822], [6.012, 8.93, 22.721], [4.659, 10.567, 20.191], [8.96, 9.136, 16.995], [0.542, 5.462, 20.51], [1.695, 8.77, 18.759], [4.301, 9.144, 14.967], [2.414, 10.008, 15.268], [9.842, 7.404, 16.108], [3.258, 5.267, 20.326], [0.542, 3.554, 18.694], [7.405, 9.262, 18.304], [8.644, 0.744, 18.228], [0.538, 5.359, 13.37], [8.615, 2.5, 12.837], [0.833, 5.486, 16.907], [2.92, 1.031, 16.474], [7.001, 5.462, 18.557], [6.75, 6.118, 14.385], [7.974, 7.356, 18.667], [6.357, 9.673, 14.244], [10.021, 4.017, 14.427], [3.0, 3.746, 18.302], [0.921, 10.67, 18.585], [0.404, 9.828, 15.5], [9.912, 3.926, 16.782], [2.568, 8.722, 16.841], [0.709, 6.906, 14.465], [3.664, 2.493, 11.887], [5.778, 3.506, 18.583]]}, "run_times": ["melt and quench of 2 cells with the learned potential PET-MAD, 64 runs (168 atoms): 2,200 to 5,643 s each on 4 vCPUs (AMD EPYC, Intel Xeon).", "r²SCAN relaxation, 127 runs (168 atoms): 482 to 7,716 s each on 16 vCPUs (AMD EPYC, Intel Xeon).", "HSE06 single point, 4 runs (168 atoms): 494 to 1,278 s each on 16 vCPUs (AMD EPYC, Intel Xeon)."]}